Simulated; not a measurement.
{"formula": "HgSnAs2", "space_group": "I-42d", "property": "electron–phonon coupling and superconductivity", "method": {"name": "An attempt at harmonic phonons and their coupling to the electrons by linear response in PBEsol, with spin–orbit coupling", "program": "dft", "known_error": "In our tests on 11 heavy superconductors it gave 0.4 to 3.4 times the measured transition temperatures, and typically 0.8 times."}, "notes": ["It's in PBEsol since we don't run r²SCAN's linear response with spin–orbit coupling."], "caution": "Some of these results are doubtful; see the notes after them.", "structure": {"cell": {"a": 6.12, "c": 11.998}, "sites": [["Hg", "4a", 0, 0, 0], ["Sn", "4b", 0, 0, 0.5], ["As", "8d", 0.2527, 0.25, 0.125]], "relaxed_in": "r²SCAN+rVV10", "starting_structure": "a calculated one, made by putting other elements into a structure from the Materials Project or the Crystallography Open Database and relaxing it with the learned potential PET-OMat"}, "values": {"electron_phonon_coupling_lambda": null, "superconducting_temperature_K": null}, "ground_state": {"method": "r²SCAN+rVV10", "program": "dft", "energy_above_hull_meV_per_atom": 18, "magnetic_order": "none"}, "notes_on_the_results": {"notes": ["No value is given. On its mesh of k-points, and without spin–orbit coupling, PBEsol gives it a gap of about 0.1 eV, so the linear response wasn't started. The crystal may be a semiconductor, or a semimetal whose small pockets that mesh misses.", "The run wasn't on the structure given, but on the one to which it relaxes again in PBEsol without dispersion forces or spin–orbit coupling.", "The remaining notes are on the crystal's structure and ground state.", "The ground state's bands, in r²SCAN+rVV10, touch or overlap only slightly, and that functional can close a real gap."]}, "run_times": {"this_property": ["PBEsol single point, 3 runs (8 atoms): from 7 s (75 k-points) to 12 s (200 k-points) on 4 vCPUs (Intel Xeon), summing to 31 s.", "PBEsol relaxation (8 atoms, 75 k-points, 5 steps): 12 s on 4 vCPUs (Intel Xeon).", "Together these used 2.9 vCPU-minutes."]}}